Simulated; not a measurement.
{"formula": "Al4SbAs3", "space_group": "P-43m", "property": "point defect", "of": {"defect": "Ho on Al's site"}, "method": {"name": "r²SCAN+rVV10 supercell at one k-point, searched from several starting structures in PBEsol, corrected for its size, and set against HSE06's band edges, with the 4f electrons of Ho held in the core, as many as Ho³⁺ has", "program": "VASP 6.6.1, with our DFT code for the band edges and the permittivity, and pydefect 0.10.1 for the correction", "known_error": "This sort of defect wasn't checked systematically, but donors' levels deeper than 0.1 eV were 0.4 eV from measured ones on average, and anion vacancies' 0.6 eV; any level at which the 4f shell of Ho gains or loses an electron is missing, and so is any charge that needs one; formation energies were 0.5 eV off for Schottky and Frenkel pairs, nearly all in halides, and a like calculation of neutral oxygen vacancies was 0.8 eV off."}, "notes": ["Charges from +2 to −2 were calculated, in a supercell of 48 atoms whose images lie 10.0 Å apart. There, at one mean-value k-point, away from Γ, VASP relaxed 17 defect structures with PBEsol, and then, with r²SCAN+rVV10, the best at each charge that the defect held. A relaxation stops, often at its first step in the second functional, once it is predicted to gain under 4 meV more in the first or 8 meV in the second, and that gain is counted. One that runs out of steps may have up to 50 meV left. The size correction (after Kumagai and Oba) uses a static permittivity of 10.7.", "The 4f electrons of Ho are held in the core, so any band edge, level or trapping that they would bring is left out.", "The remaining notes are on the crystal's structure and ground state.", "Without spin–orbit coupling, a narrow gap in r²SCAN+rVV10 of a compound of Sb, Te, Hg or Tl can be too wide as well as too narrow.", "With spin–orbit coupling a gap in r²SCAN+rVV10 is usually too narrow, so it needn't be nearer the real one than the gap without."], "caution": "Some of these results are doubtful; see the notes after them.", "values": {"host_band_gap_eV": 1.36, "stable_charges": [0], "transition_levels": [], "formation_energy_with_fermi_level_at_valence_band_top_eV": {"+1": 2.42, "0": 2.04, "-1": 3.91}, "formation_energy_with_fermi_level_in_mid_gap_eV": 2.04, "growth_for_these_energies": {"favours_the_defect": "most", "chemical_potentials_from_elements_at_0_K_eV": {"Ho": -2.44, "Al": 0.0}, "in_equilibrium_with": ["the phases into which the crystal would decompose, in its place", "solid AlSb from the Materials Project", "solid HoAs from the Materials Project"]}}, "structure": {"cell": {"a": 5.79}, "sites": [["Al", "4e", 0.2591, 0.2591, 0.2591], ["Sb", "1a", 0, 0, 0], ["As", "3c", 0, 0.5, 0.5]], "relaxed_in": "r²SCAN+rVV10", "starting_structure": "an ordered model of a disordered alloy, made by putting other elements into a structure from the Materials Project or the Crystallography Open Database and relaxing it with the learned potential PET-OMat"}, "ground_state": {"method": "r²SCAN+rVV10", "program": "our DFT code", "energy_above_hull_meV_per_atom": 30, "magnetic_order": "none"}, "repeats": [{"of": "the study of a defect", "report": ["With r²SCAN+rVV10, our DFT code recomputed the charge states that are stable or nearly so, on VASP's structures, with other PAW files and elemental energies. The conditions of growth, the permittivity and HSE06's shift of the band edges weren't recomputed. Our DFT code's orbitals weren't examined, so VASP's runs decide which states count, and which of them move with a band edge. The f projector that our DFT code uses for Ho was set by agreement with VASP, so this repeat isn't wholly independent. VASP's values are in brackets. Counting from the valence-band top, it has no level in the gap. The defect's formation energy in mid-gap is 2.04 eV (2.04 eV).", "VASP finds no donor level, and the states that our DFT code repeated give none. VASP finds no acceptor level, and the states that our DFT code repeated give none.", "The repeat doesn't remove any doubt that the notes give."], "run_times": {"this_calculation": ["Our DFT code, r²SCAN+rVV10 single point, 2 runs (48 atoms, 1 k-point): 19 to 20 s each on 4 vCPUs (AMD EPYC).", "Our DFT code, r²SCAN+rVV10 single point with band energies, 2 runs (8 atoms, 5×5×5 k-mesh): 7 s (bands at 4 k-points) and 10 s (bands at 26 k-points) on 4 vCPUs (AMD EPYC).", "Together these used 3.7 vCPU-minutes."]}}], "notes_on_the_results": {"notes": ["Aligned by the mean electrostatic potential, HSE06's valence-band top lies 0.23 eV below r²SCAN+rVV10's, and its conduction-band bottom 0.08 eV above r²SCAN+rVV10's, whose gap is 1.05 eV with the supercell's settings. These values leave out spin–orbit coupling, which narrows the ground state's gap by 0.14 eV. Unless it is said below, a deep level stays put while those edges move, so its depth changes by that edge's shift.", "The defect is neutral at every Fermi level, with no level in the gap. No positive state was found to be stable in the gap (though the crossing (+1/0) lies only 0.38 eV inside the valence band).", "At a charge of 0, it has 3 As at 2.71 Å and 1 Sb at 2.91 Å, where Al had 3 As at 2.48 Å and 1 Sb at 2.60 Å, and lies 0.4 Å off the site.", "At a charge of +2 it or the atoms near it can rearrange, but the best such structure that was found misses being stable by 0.52 eV where it comes nearest: it has 3 As at 2.73 to 2.89 Å and 1 Sb at 2.93 Å, where Al had 3 As at 2.48 Å and 1 Sb at 2.60 Å, and lies 0.6 Å off the site, and one As atom has moved 0.9 Å away from the defect's site.", "These energies put the crystal 30 meV per atom above its competing phases of other formulas, so it is taken as level with them, which narrows the chemical potentials' range or fixes them.", "These numbers aren't settled, and are only for information. With the Fermi level at the valence-band top, the formation energy came out at 2.57 eV at a charge of +2.", "With the Fermi level at the valence-band top, the formation energy is 6.04 eV at a charge of −2. By these runs that charge is never stable, and in a larger cell the defect may not keep it.", "At a charge of +1, where it isn't stable, the last carriers may be the band's own, which only so small a cell holds near the defect. An electron that might trap itself beside it wasn't sought. Only the nearest neighbours are listed, so longer bonds may be left out."]}, "run_times": {"this_property": ["Our DFT code, r²SCAN single point, 2 runs (8 atoms): 7 s (54 k-points) and 8 s (256 k-points) on 4 vCPUs (AMD EPYC).", "Our DFT code, r²SCAN single point with band energies, 3 runs (8 atoms): from 5 s (54 k-points, bands at 2 k-points) to 8 s (54 k-points, bands at 19 k-points) on 4 vCPUs (AMD EPYC), summing to 19 s.", "Our DFT code, HSE06 single point with band energies (8 atoms, 5×5×5 k-mesh, bands at 1 k-point): 29 s on 16 vCPUs (AMD EPYC).", "Our DFT code, r²SCAN DFPT Γ-point phonons, permittivity and Born charges with their ground state (8 atoms, 108 k-points, 500-point k-mesh for the density and further k-points of its own for the field's response): 20 s on 16 vCPUs (AMD EPYC).", "pydefect, finite-size charge corrections, 20 runs: 2 to 4 s each on 4 vCPUs, summing to 46 s.", "Its runs, timed or not, include those on the perfect crystal, and any on an element, but not those behind its hull of competing phases."]}}